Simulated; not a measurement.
{"formula": "CaMn4O6", "space_group": "P2_1", "property": "Bader charges", "method": {"name": "r²SCAN+U (U = 1.7 eV on Mn), with Bader's analysis of the density", "program": "our DFT code", "known_error": "In our tests on over 100 crystals, our DFT code's and VASP's mean charges of an element differed by 0.01 e in the median, and by about 0.3 e at most, in perchlorates, where our DFT code's match a calculation with all the electrons."}, "notes": ["Sites are numbered by element in the order of the structure's list, and are given only where an element's atoms differ by 0.05 e or more.", "A Bader charge is not an oxidation state: in a salt it's usually smaller, and in an alloy it also counts how the atoms share the space.", "Our own script averages the atoms' charges, and gives any maximum of the density on a bond between two like atoms of a non-metal or metalloid to those atoms.", "The remaining notes are on the crystal's structure and ground state.", "In our tests on oxides, the gap in r²SCAN with a U missed measured ones by 0.5 eV on average, and was about as often too wide as too narrow.", "r²SCAN+U can choose the wrong magnetic order, or give one to a crystal that really has none.", "With a U, an order of the d orbitals can distort a crystal far more than it really does."], "structure": {"cell": {"a": 3.133, "b": 15.236, "c": 5.274, "beta": 102.39}, "sites": [["Ca", "2a", 0.2301, 0, 0.3156], ["Mn", "2a", 0.0361, 0.609, 0.1927], ["Mn", "2a", 0.0488, 0.3826, 0.1885], ["Mn", "2a", 0.327, 0.7067, 0.7174], ["Mn", "2a", 0.3664, 0.2937, 0.7341], ["O", "2a", 0.0153, 0.7603, 0.9658], ["O", "2a", 0.141, 0.489, 0.3627], ["O", "2a", 0.2466, 0.8249, 0.5533], ["O", "2a", 0.3612, 0.1686, 0.5502], ["O", "2a", 0.3741, 0.4107, 0.9288], ["O", "2a", 0.4012, 0.6006, 0.8991]], "relaxed_in": "r²SCAN+U (U = 1.7 eV on Mn)", "starting_structure": "a calculated one from the Materials Project"}, "values": {"mean_charges_e": {"Ca": 1.58, "Mn": 1.64, "O": -1.35}, "charges_of_unlike_sites_e": {"Mn1": 1.5, "Mn2": 1.77, "Mn3": 1.75, "Mn4": 1.53, "O1": -1.35, "O2": -1.33, "O3": -1.35, "O4": -1.4, "O5": -1.35, "O6": -1.34}, "mean_basin_volumes_Å3": {"Ca": 11.2, "Mn": 9.0, "O": 12.6}}, "ground_state": {"method": "r²SCAN+U", "program": "our DFT code", "energy_above_hull_meV_per_atom": 34, "magnetic_order": "ferrimagnetic"}, "notes_on_the_results": {"notes": ["The remaining notes are on the crystal's structure and ground state.", "The crystal's relaxation began in space group Cmcm with 22 atoms in the primitive cell, and didn't keep that symmetry.", "Against the structure on which the magnetic orders were first compared, the lowest one's relaxation shifts atoms by up to 0.26 Å."]}, "run_times": {"this_property": ["Our DFT code, r²SCAN+U single point with Bader charges (22 atoms, 432 k-points, spin-polarised): 3.1 min on 16 vCPUs (AMD EPYC)."]}}